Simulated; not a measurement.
{"material": "amorphous Zr₇₀La₃₀ oxide", "nominal_atomic_percent": {"La": 10.53, "O": 64.91, "Zr": 24.56}, "how_its_cells_were_made": "The learned potential PET-MAD-S 1.6 cooled 6 melts of about 98 atoms (starting temperature 3600 to 4200 K) at 79 to 93 K/ps, with its pressure corrected to DFT's, to 45% of their starting temperature, and then to 300 K in a few ps. VASP, in r²SCAN+rVV10 without spin, then relaxed each glass's atoms and volume at 0 K. Springs kept the hot anions from pairing. So fast a quench leaves more disorder than a real glass has, and the composition may really crystallise or unmix.", "cell": "Number 2 of 6. One cell's values scatter about the glass's.", "atoms_in_the_cell": {"La": 10, "O": 63, "Zr": 24}, "structure": {"method": "A learned potential's quench, last relaxed in r²SCAN+rVV10 by our DFT code.", "cubic_cell_side_angstrom": 10.924, "positions_angstrom": {"La": [[8.67, 6.83, 4.74], [7.18, 10.06, 2.78], [5.64, 8.47, 6.45], [0.0, 5.89, 10.39], [3.23, 10.35, 4.68], [0.22, 9.6, 2.99], [0.48, 1.3, 9.88], [0.4, 8.52, 7.46], [10.12, 3.5, 2.19], [3.08, 3.0, 4.53]], "O": [[4.99, 3.65, 8.29], [7.48, 0.73, 6.43], [10.8, 8.18, 9.76], [0.35, 10.2, 0.53], [9.15, 5.42, 1.05], [4.88, 6.45, 5.07], [1.2, 4.87, 1.48], [7.63, 10.5, 0.33], [7.28, 3.02, 9.01], [9.74, 2.61, 8.97], [4.93, 10.67, 7.11], [9.45, 10.89, 9.52], [1.64, 9.96, 8.96], [3.96, 4.92, 10.27], [2.76, 1.83, 8.74], [8.63, 8.5, 7.51], [5.94, 8.32, 8.94], [10.15, 8.71, 5.15], [1.51, 4.03, 9.74], [3.47, 4.64, 6.4], [1.89, 2.01, 0.87], [1.34, 3.21, 6.71], [9.38, 0.59, 4.51], [2.21, 5.29, 4.44], [10.68, 5.89, 3.81], [6.41, 5.87, 10.01], [9.1, 5.52, 8.87], [5.57, 3.97, 4.28], [0.93, 7.64, 1.33], [7.13, 3.34, 6.47], [2.03, 8.02, 4.11], [2.21, 0.68, 6.4], [4.1, 1.42, 2.92], [3.93, 10.89, 10.08], [7.44, 9.0, 5.01], [6.85, 1.44, 3.39], [2.98, 8.76, 6.56], [5.23, 10.54, 1.34], [6.41, 0.6, 9.23], [1.25, 0.45, 4.05], [3.82, 4.05, 2.45], [6.99, 6.57, 3.04], [4.48, 2.56, 0.44], [8.34, 7.68, 10.51], [9.14, 9.01, 2.03], [4.23, 6.63, 7.61], [2.21, 7.03, 9.64], [9.51, 5.31, 6.3], [10.58, 10.81, 6.89], [1.14, 6.26, 6.74], [6.09, 4.77, 1.42], [3.92, 8.47, 10.77], [6.17, 8.19, 1.11], [4.63, 2.25, 6.16], [0.59, 3.06, 4.18], [9.73, 2.76, 6.15], [3.65, 6.71, 2.25], [6.87, 6.18, 6.95], [6.96, 2.52, 0.66], [9.71, 1.84, 0.64], [2.68, 9.86, 1.78], [8.5, 3.74, 3.73], [4.99, 9.14, 3.76]], "Zr": [[4.34, 8.59, 1.95], [6.01, 1.66, 7.46], [5.86, 3.85, 10.28], [5.71, 2.72, 2.31], [3.16, 10.9, 8.04], [7.43, 6.42, 1.01], [1.52, 6.43, 2.88], [2.76, 3.69, 8.15], [1.77, 8.78, 10.72], [8.85, 10.11, 6.05], [3.5, 0.73, 1.06], [5.48, 4.71, 6.39], [2.73, 3.84, 0.64], [2.88, 6.72, 5.88], [4.28, 6.84, 9.56], [0.36, 1.37, 5.67], [0.28, 4.65, 5.5], [8.82, 3.82, 7.73], [8.06, 2.24, 4.87], [9.44, 9.41, 10.89], [8.21, 1.49, 10.23], [5.82, 9.92, 10.35], [5.15, 5.64, 3.17], [7.78, 7.04, 8.64]]}}, "density": {"method": "The volume that VASP's r²SCAN+rVV10 gave after the learned potential's quench.", "known_error": "It was 4% from the measured density (root mean square) in 45 oxide glasses and dense films.", "g_per_cm3": 5.84}, "thermal_conductivity": {"method": "Calculated by the harmonic theory of Allen and Feldman, in r²SCAN+rVV10 without spin, by our plane-wave PAW DFT code. That relaxed the cell's atoms again at its volume, to 0.003 eV/Å, and found its force constants by perturbation theory, at 500 eV and Γ. They were interpolated to 4×4×4 wavevectors, with the long-ranged forces of the Born charges. A mode's diffusivity sums its couplings to the others by the heat flux, and we gave that sum's delta function a Gaussian's standard deviation of 1.1 meV, which is four spacings of the lower half of the modes. The modes have Bose–Einstein statistics, and the structure is frozen at every temperature. Anharmonicity, the long free paths of sound waves, any electrons' heat and a film's interfaces are left out.", "known_error": "It usually reads low, and it failed its check on films. For about 55 bulk oxide glasses at room temperature, it gave a median 0.8 of the measured value, and 0.65 to 1.1 for eight in ten. About a quarter of those were measured as diffusivities, which we multiplied by our own heat capacities. For 19 oxide and nitride films the median was 0.8 too, but that range was 0.5 to 1.6, and it predicted the changes between one laboratory's films no better than assuming none. In–Zn and In–Ga–Zn oxides read 0.45 to 0.75, and no oxide of Hf or Zr could be checked. Other temperatures are nearly unchecked, and the cold values can be much lower still, as Si₃N₄'s was at 100 K.", "at_300_k_w_per_m_k": 0.885, "along_x_y_and_z_at_300_k_w_per_m_k": [0.879, 0.916, 0.859], "by_temperature_w_per_m_k": {"100 K": 0.446, "150 K": 0.621, "200 K": 0.744, "250 K": 0.827, "300 K": 0.885, "400 K": 0.954, "500 K": 0.991, "600 K": 1.01}}, "dielectric_response": {"method": "Perturbation theory in r²SCAN+rVV10 by our DFT code, on a shifted 2×2×2 mesh, with the ions' part from the harmonic modes at Γ. One soft mode can dominate that part in a cell.", "known_error": "These weren't themselves checked against measurements. In 356 oxide cells both constants were a median 2% above those of a method in VASP, whose static constant erred by about 25% against measured oxides. That one was 1.6 to 1.8 times too high for five of nine films with much La or Zr, and only 0.4 to 0.6 of the four highest measured constants, those of Nb₂O₅, SrTa₂O₆, LaLuO₃ and a bismuth borate.", "electronic_dielectric_constant": 4.63, "static_dielectric_constant": 28.0, "mean_born_charges_e": {"La": 4.31, "O": -2.62, "Zr": 5.07}}, "run_times": ["r²SCAN+rVV10 relaxation, perturbation theory with a field and Allen–Feldman sums in our DFT code (97 atoms): 518 s on 16 vCPUs (AMD EPYC)."]}